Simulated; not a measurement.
{"formula": "Ba3Cr2MoO9", "space_group": "P6_3/mmc", "property": "effective masses", "method": {"name": "r²SCAN+U without spin–orbit coupling or phonons, as the bare bands' conductivity masses, averaged over each edge's carriers at 300 K", "program": "The DFT code and BoltzTraP2 26.3.1"}, "notes": ["A carrier's mass is the harmonic mean over directions.", "The distance to the next band is the least at one k-point, among the states within 0.1 eV of the edge.", "The masses are averaged over magnetic domains.", "The moments are held in their order, which a real crystal may have lost at 300 K. Another order, even of nearly the same energy, can halve or double a heavy mass.", "Values are capped at 50 mₑ. A heavier mass is only rough, and the interpolation's noise can make it far too light.", "These masses can depend strongly on the U, and with the same U two codes differed by a quarter in one of our tests. Real carriers in such a crystal may hop as small polarons, which are left out.", "The remaining notes are on the crystal's structure and ground state.", "In our tests on oxides, the gap in r²SCAN with a U missed measured ones by 0.5 eV on average, and was about as often too wide as too narrow.", "r²SCAN+U can choose the wrong magnetic order, or give one to a crystal that really has none."], "caution": "Some of these results are doubtful; see the notes after them.", "values": {"electron_mass_mₑ": 2.2, "electron_masses_by_direction_mₑ": {"in the ab plane": 1.5, "along c": "over 50"}, "electron_density_of_states_mass_mₑ": 5.1, "effective_density_of_conduction_states_at_300_K_per_cm3": 2.9e+20, "distance_to_the_next_conduction_band_of_its_spin_eV": 0.0, "hole_mass_mₑ": 8.4, "hole_masses_by_direction_mₑ": {"in the ab plane": 5.9, "along c": "over 50"}, "hole_density_of_states_mass_mₑ": 11, "effective_density_of_valence_states_at_300_K_per_cm3": 8.6e+20, "distance_to_the_next_valence_band_of_its_spin_eV": 0.0}, "structure": {"cell": {"a": 5.702, "c": 13.992}, "sites": [["Ba", "2b", 0, 0, 0.25], ["Ba", "4f", "1/3", "2/3", 0.1007], ["Cr", "4f", "1/3", "2/3", 0.6597], ["Mo", "2a", 0, 0, 0], ["O", "6h", 0.5162, 0.0324, 0.25], ["O", "12k", 0.1608, 0.3216, 0.5783]], "relaxed_in": "r²SCAN+U (U = 1 eV on Cr and 2.7 eV on Mo)", "starting_structure": "a calculated one from the Materials Project"}, "ground_state": {"method": "r²SCAN+U", "program": "dft", "energy_above_hull_meV_per_atom": 0, "magnetic_order": "antiferromagnetic"}, "notes_on_the_results": {"notes": ["Electrons: 1.49 mₑ in the ab plane and 53 along c, with a harmonic mean of 2.21. Their density-of-states mass, with all bands and valleys, is 5.11 mₑ. At the edge's own wavevector, the next band of its spin lies 0.01 eV higher. Among the states within 0.1 eV of the edge, that vertical distance falls to zero.", "Holes: 5.89 mₑ in the ab plane and 62 along c, with a harmonic mean of 8.43. Their density-of-states mass, with all bands and valleys, is 10.5 mₑ. Two bands of one spin meet at the edge.", "The magnetic cell is twice as large as the crystal's primitive cell. That folds the bands, so the next band can be the same one, brought from another wavevector."], "on_the_method": {"known_error": "We have no test on magnets or on bands as narrow as its holes', whose masses depend strongly on the functional and the U, and whose real carriers often hop as small polarons."}}, "run_times": {"this_property": ["r²SCAN+U single point with band energies, 9 runs (60 atoms, 48 k-points, spin-polarised): from 36 s (bands at 1 k-point) to 7.0 min (bands at 160 k-points) on 16 vCPUs, summing to 33 min.", "BoltzTraP2, band interpolation and Boltzmann transport (60 atoms, 48 bands, 365 irreducible k-points): 9 s on 4 vCPUs (AMD EPYC).", "Together these used 8.8 vCPU-hours."]}}